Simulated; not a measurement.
{"formula": "Co4InGe6", "space_group": "I-42m", "property": "Bader charges", "method": {"name": "r²SCAN, with Bader's analysis of the density", "program": "our DFT code", "known_error": "In our tests on over 100 crystals, our DFT code's and VASP's mean charges of an element differed by 0.01 e in the median, and by about 0.3 e at most, in perchlorates, where our DFT code's match a calculation with all the electrons."}, "notes": ["Sites are numbered by element in the order of the structure's list, and are given only where an element's atoms differ by 0.05 e or more.", "A Bader charge is not an oxidation state: in a salt it's usually smaller, and in an alloy it also counts how the atoms share the space.", "Our own script averages the atoms' charges, and gives any maximum of the density on a bond between two like atoms of a non-metal or metalloid to those atoms.", "Electrons between the atoms, as in an electride, count as an atom's unless the density has a maximum there.", "The remaining notes are on the crystal's structure and ground state.", "r²SCAN puts the magnetic metals Cr, Fe and Co too low in energy beside many of their compounds, so one that has been made can seem unstable, most of all where that element is among its competing phases."], "structure": {"cell": {"a": 6.127, "c": 8.725}, "sites": [["Co", "8i", 0.1883, 0.1883, 0.4221], ["In", "2a", 0, 0, 0], ["Ge", "4c", 0, 0.5, 0], ["Ge", "8i", 0.1601, 0.1601, 0.7034]], "relaxed_in": "r²SCAN", "starting_structure": "a calculated one, made by putting other elements into a structure from the Materials Project or the Crystallography Open Database and relaxing it with the learned potential PET-OMat"}, "values": {"mean_charges_e": {"Co": -0.31, "In": 0.68, "Ge": 0.1}, "charges_of_unlike_sites_e": {"Ge1": 0.14, "Ge2": 0.08}, "mean_basin_volumes_Å3": {"Co": 12.3, "In": 17.1, "Ge": 16.3}}, "ground_state": {"method": "r²SCAN", "program": "our DFT code", "energy_above_hull_meV_per_atom": 56, "magnetic_order": "none"}, "run_times": {"this_property": ["Our DFT code, r²SCAN single point with Bader charges (11 atoms, 8×8×8 k-mesh): 59 s on 4 vCPUs (AMD EPYC)."]}}